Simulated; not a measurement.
{"formula": "NiCN2", "space_group": "P6_3/mmc", "property": "lattice thermal conductivity", "of": {"temperature_K": 300}, "method": {"name": "the phonons' Boltzmann equation with three-phonon, four-phonon and isotope scattering but none by spins, and wave-like tunnelling between branches, on forces from r²SCAN", "program": "The DFT code, phono3py 4.13 and FourPhonon 1.3, with our own scripts for the force constants", "known_error": "In our test of r²SCAN near 300 K on 44 crystals that are bonded in three dimensions, it lay typically 13% above single crystals' measured values and 50% above polycrystals', and one in ten was off by a factor of 2. None of those was a metal or a magnet, or held hydrogen."}, "notes": ["The crystal is taken as perfectly ordered, and any mixing of its elements on one kind of site, as in a solid solution, would usually lower the conductivity, and greatly if their masses differ widely.", "The conductivity is a mean over directions, for the perfect lattice as it is at 0 K, whether or not that survives to this temperature.", "The force constants were fitted to the forces in 78 randomly displaced supercells, with Born charges found by perturbation theory with PBEsol+U, on the crystal as relaxed in that, with a U of 6.2 eV on Ni.", "The forces are those of the antiferromagnetic state that was calculated, at 0 K. Heat that the spins carry is left out, and so is their scattering of phonons. That scattering would lower the lattice's part, above all where the spins are disordered. In our test at 300 K, MnF₂, MnO and MnTe, and NiO and Fe₂O₃ with a U, came out at 0.7 to 1.4 times their measured conductivities, but Cr₂O₃ at 3.4 times.", "The strongest bonds set the cubic forces' share, which says little of a loosely held atom.", "The carriers' medians are weighted by the heat that each mode carries, and that of the free path needn't be the product of the other two. These medians follow whichever modes still carry the heat, so more scattering can raise them.", "Branches are counted from the lowest at each wavevector.", "The phonons' mesh has 1,445 wavevectors, and a listed mode's share of the heat is that of all its equivalent wavevectors together. The modes nearest Γ also stand for the longer waves that the mesh misses, so their shares, and those of the lowest frequencies, depend on the mesh.", "Tunnelling between branches is in the conductivity, and is left out of the shares of the heat and of the medians.", "The grains' walls are taken to scatter every phonon. The values by axis within one grain have the bulk crystal's tunnelling.", "The heat capacity and the diffusivity too are the vibrations' alone.", "Wavevectors q are in the reciprocal axes of the conventional cell.", "The remaining notes are on the crystal's structure and ground state.", "A non-collinear magnetic order, of which none was calculated, may be lower.", "r²SCAN can choose the wrong magnetic order, or give one to a crystal that really has none."], "caution": "The crystal's structure or ground state is in some doubt; see the notes after the results.", "values": {"conductivity_W_per_m_K": 17, "conductivity_by_axis_W_per_m_K": {"a": 16, "b": 16, "c": 18}, "isotopically_pure_conductivity_W_per_m_K": 17, "conductivity_in_100_nm_grains_W_per_m_K": 11, "conductivity_by_axis_within_one_100_nm_grain_W_per_m_K": {"a": 12, "b": 12, "c": 11}, "frequency_below_which_heat_is_carried_in_100_nm_grains_cm-1": {"50%": 135, "90%": 250}, "percent_of_heat_by_the_lowest_three_branches_in_100_nm_grains": 53, "lattice_thermal_diffusivity_mm2_per_s": 6.1, "isochoric_heat_capacity_MJ_per_m3_K": 2.79, "heat_carriers": {"median_free_path_nm": 25, "median_speed_km_per_s": 3.6, "median_lifetime_ps": 5.9, "percent_of_heat_capacity_that_carries_half_the_heat": 2.4}, "frequency_below_which_heat_is_carried_cm-1": {"50%": 101, "90%": 213}, "percent_of_heat_by_frequency_cm-1": {"0 to 50": 17, "50 to 100": 33, "100 to 150": 21, "150 to 200": 18, "200 to 250": 5, "250 to 300": 4, "over 300": 3}, "percent_of_heat_by_branch": {"1": 21, "2": 23, "3": 13, "4": 11, "5": 22, "6": 4, "7 to 24": 7}, "modes_that_carry_the_most_heat": [{"branch": 5, "at": "q = (1/17, 0, 1/5)", "equivalent_wavevectors": 12, "frequency_cm-1": 80, "speed_km_per_s": 9.0, "lifetime_ps": 20, "percent_of_heat": 6.5}, {"branch": 1, "at": "q = (1/17, 0, 0)", "equivalent_wavevectors": 6, "frequency_cm-1": 21, "speed_km_per_s": 2.9, "lifetime_ps": 180, "percent_of_heat": 3.6}, {"branch": 2, "at": "q = (1/17, 0, 1/5)", "equivalent_wavevectors": 12, "frequency_cm-1": 45, "speed_km_per_s": 4.8, "lifetime_ps": 30, "percent_of_heat": 2.9}, {"branch": 5, "at": "q = (0, 0, 1/5)", "equivalent_wavevectors": 2, "frequency_cm-1": 74, "speed_km_per_s": 10, "lifetime_ps": 32, "percent_of_heat": 2.8}, {"branch": 3, "at": "q = (1/17, 0, 0)", "equivalent_wavevectors": 6, "frequency_cm-1": 48, "speed_km_per_s": 6.5, "lifetime_ps": 27, "percent_of_heat": 2.6}, {"branch": 2, "at": "q = (2/17, 1/17, 1/5)", "equivalent_wavevectors": 24, "frequency_cm-1": 81, "speed_km_per_s": 5.1, "lifetime_ps": 17, "percent_of_heat": 2.6}, {"branch": 1, "at": "q = (1/17, 0, 1/5)", "equivalent_wavevectors": 12, "frequency_cm-1": 33, "speed_km_per_s": 3.4, "lifetime_ps": 37, "percent_of_heat": 1.7}, {"branch": 2, "at": "q = (1/17, 1/17, 1/5)", "equivalent_wavevectors": 12, "frequency_cm-1": 65, "speed_km_per_s": 4.6, "lifetime_ps": 23, "percent_of_heat": 1.6}], "heat_capacity_weighted_anharmonic_linewidth_percent_of_frequency": 1.7, "cubic_forces_at_classical_thermal_displacements_percent_of_harmonic": 15, "four_phonon_percent_of_heat_carrying_phonons_scattering": 11, "tunnelling_percent_of_conductivity": 2}, "structure": {"cell": {"a": 3.13, "c": 9.236}, "sites": [["Ni", "2a", 0, 0, 0], ["C", "2c", "1/3", "2/3", 0.25], ["N", "4f", "1/3", "2/3", 0.1172]], "relaxed_in": "r²SCAN", "starting_structure": "a measured one from the Crystallography Open Database"}, "ground_state": {"method": "r²SCAN", "program": "dft", "energy_above_hull_meV_per_atom": 48, "magnetic_order": "antiferromagnetic"}, "notes_on_the_results": {"notes": ["The conductivity would be 14% higher without four-phonon scattering, and 1% lower in the relaxation-time approximation.", "Our own correction for the longest sound waves, which phono3py's mesh samples poorly, gives 10% of the conductivity.", "Tunnelling isn't calculated again for the mean values without four-phonon scattering, with one isotope of each element and in grains, but is held at 0.35 W/(m K).", "By the fitted force constants, the lowest optical mode at Γ is 61 cm⁻¹, moving the atoms mostly perpendicular to c, with 70% of its kinetic energy on Ni and 30% on N; and the lowest mode of the waves that double the cell, at A, is 42 cm⁻¹, moving the atoms mostly perpendicular to c, with 65% of its kinetic energy on Ni and 29% on N.", "A separate calculation of its harmonic spectrum, by frozen waves, found no imaginary mode at its own wavevectors.", "The remaining notes are on the crystal's structure and ground state.", "Without a U, the gap in r²SCAN of a compound with moments on an open d shell can be several times too narrow."]}, "run_times": {"this_property": ["Drawing of randomly displaced supercells: 1 s on 4 vCPUs (Intel Xeon).", "r²SCAN single point, 66 runs (spin-polarised): from 5 s (40 atoms, 12 k-points) to 38 s (40 atoms, 45 k-points) on 16 vCPUs (AMD EPYC), summing to 16 min.", "r²SCAN single point, 16 runs (24 atoms, spin-polarised): from 16 s (18 k-points) to 24 s (24 k-points) on 4 vCPUs (AMD EPYC), summing to 5.2 min.", "PBEsol+U single point, 2 runs (8 atoms, spin-polarised): 5 s (192 k-points) and 9 s (576 k-points) on 4 vCPUs (AMD EPYC).", "PBEsol+U relaxation (8 atoms, 192 k-points, spin-polarised, 7 steps): 10 s on 4 vCPUs (AMD EPYC).", "PBEsol+U single point with band energies, 3 runs (8 atoms, 576 k-points, spin-polarised): from 10 s (bands at 63 k-points) to 14 s (bands at 123 k-points) on 4 vCPUs (AMD EPYC), summing to 34 s.", "PBEsol+U DFPT permittivity and Born charges with their ground state (8 atoms, 243 k-points, 400-point k-mesh for the field's response in a reduced basis, 784-point k-mesh for the sum of the electric susceptibility, spin-polarised): 1.7 min on 16 vCPUs (AMD EPYC).", "phono3py and FourPhonon, phonon Boltzmann transport with three-phonon scattering and randomly sampled four-phonon processes, after a fit of force constants to given forces (8 atoms, 1,445 three-phonon q-points): 3.1 min on 16 vCPUs (AMD EPYC).", "Together these used 6.0 vCPU-hours."]}}